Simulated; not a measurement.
{"formula": "CsTl2AtF2", "space_group": "P2_1/m", "property": "electric field gradients and quadrupole couplings", "method": {"name": "r²SCAN+rVV10", "program": "dft", "known_error": "In our tests on 74 crystals, 83 quadrupole couplings of various elements lay typically 10% from the measured ones, and within 25% four times in five, though small ones can be far off."}, "notes": ["The gradients are for atoms at rest. Vzz is the tensor's principal value of largest size. A coupling is the size of eQVzz/h, for the isotope's tabulated quadrupole moment Q (Stone, IAEA, INDC(NDS)-0833, 2021). A site's number counts its element's sites in the structure's order.", "Spin–orbit coupling is left out, which can move the gradients at and beside Tl and At. In our tests it moved some heavy elements' by next to nothing, and Bi's in Bi₂Se₃ by over half.", "We haven't compared a gradient at Tl1, Tl2 and At with measurement, so the known error doesn't cover it.", "The remaining notes are on the crystal's structure and ground state.", "Nearly all the compounds of At from which the hull is built are copies of like elements' compounds, so a missing competing phase is likelier than usual.", "Spin–orbit coupling, left out unless a result names it, is strong in At. In our r²SCAN tests it raised four astatides' formation energies by 0.2 eV per At atom, lowered KAtF₄'s by as much, and narrowed the astatides' gaps by up to 0.9 eV.", "Without spin–orbit coupling, the gap in r²SCAN+rVV10 of a halide of Tl or Pb is typically about 10% too narrow.", "With spin–orbit coupling a gap in r²SCAN+rVV10 is usually too narrow, so it needn't be nearer the real one than the gap without."], "caution": "Some of these results are doubtful; see the notes after them.", "structure": {"cell": {"a": 7.197, "b": 6.739, "c": 7.619, "beta": 96.31}, "sites": [["Cs", "2e", 0.157, 0.25, 0.4629], ["Tl", "2e", 0.107, 0.25, 0.9716], ["Tl", "2e", 0.6126, 0.25, 0.2082], ["At", "2e", 0.6544, 0.25, 0.7548], ["F", "4f", 0.1281, 0.5192, 0.7561]], "relaxed_in": "r²SCAN+rVV10", "starting_structure": "a guess, made by putting other elements into another crystal's structure, with its cell estimated from like compounds, by learned potentials and a fit to DFT's volumes"}, "values": {"sites": {"Cs": {"Vzz_1e21_V_per_m2": 8.46, "asymmetry": 0.78, "Vzz_axis": "at 63° to its shortest bond (to F)", "isotope": "133Cs", "quadrupole_coupling_size_MHz": 0.701, "highest_NQR_line_MHz": 0.141}, "Tl1": {"Vzz_1e21_V_per_m2": 11.4, "asymmetry": 0.44}, "Tl2": {"Vzz_1e21_V_per_m2": -14.3, "asymmetry": 0.92}, "At": {"Vzz_1e21_V_per_m2": 20.8, "asymmetry": 0.49}, "F": {"Vzz_1e21_V_per_m2": 3.48, "asymmetry": 0.48}}}, "ground_state": {"method": "r²SCAN+rVV10", "program": "dft", "energy_above_hull_meV_per_atom": 4, "magnetic_order": "none"}, "notes_on_the_results": {"notes": ["Where the asymmetry is near 1, Vzz's sign and axis say little.", "The remaining notes are on the crystal's structure and ground state.", "The crystal's relaxation moved far from the starting structure."]}, "run_times": {"this_property": ["r²SCAN+rVV10 single point with electric field gradients (12 atoms, 120 k-points): 27 s on 16 vCPUs (Intel Xeon)."]}}